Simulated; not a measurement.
{"formula": "ScFe5Al7", "space_group": "Imm2", "property": "orbital make-up of the electronic states", "method": {"name": "r²SCAN, with Löwdin's projections of the states", "program": "our DFT code", "known_error": "In our tests on 61 crystals, our DFT code and VASP agreed within 0.05 eV on a centre and 1 point on a share nine times in ten, but another choice of orbitals often changes a share by 10 to 60% of itself, and typically moves a centre by 0.1 eV, or by 0.3 for an early metal's d and 0.7 for a metal's p."}, "notes": ["Our DFT code projects the states on free atoms' orbitals, made orthogonal by Löwdin's method, and our own script averages over energy, so counts and shares are approximate.", "A shell's centre is the mean energy of the middle 80% of its filled states, over all its element's atoms, and its marks are the means around their 10% and 90% points. Its count includes its share of the bonds, so a formally empty shell has one too.", "Energies are from the Fermi level, and states are counted down to −12 eV, or −17 for Sc 3d and Al 3p. A shell may have gaps between its marks, so its centre is a mean and needn't be a level. Weight in a distant band can pull a mark far out, and the centre too.", "Densities of states are of both spins, and are converged to about 5%, except beside narrow peaks and in dips. Those at the Fermi level are averaged over about 0.1 eV, so beside a steep edge they take in its tail.", "The rest of the states lies in shells that aren't named, such as most elements' outer s, or in no orbital, as between the atoms. Most metals' empty p shells aren't projected on, so their neighbours' counts and shares take in part of that weight.", "The d shell of Sc is wide enough to take in part of the neighbours' states, so its weight in the filled states and at the Fermi level can be too high.", "The remaining notes are on the crystal's structure and ground state.", "r²SCAN can give a metal moments that are too large, or that the real one lacks, and can choose the wrong order."], "values": {"filled_shells": {"Sc 3d": {"electrons_per_atom": 2.0, "centre_eV": -1.93, "lower_mark_eV": -5.2, "upper_mark_eV": -0.3}, "Fe 3d": {"electrons_per_atom": 6.9, "centre_eV": -2.46, "lower_mark_eV": -4.3, "upper_mark_eV": -0.9}, "Al 3p": {"electrons_per_atom": 2.4, "centre_eV": -3.73, "lower_mark_eV": -7.8, "upper_mark_eV": -0.9}}, "states_at_the_fermi_level_per_eV_per_atom": 0.35, "mean_states_per_eV_per_atom_in_ranges_from_the_fermi_level": {"−1.5 to 0 eV": 0.68, "−0.3 to 0 eV": 0.39, "0 to 0.3 eV": 0.41, "0 to 1.5 eV": 0.52}, "shares_at_the_fermi_level_percent": {"Fe 3d": 52, "Al 3p": 25, "Sc 3d": 13, "the rest": 9}, "states_at_the_fermi_level_per_eV_per_atom_of_its_element": {"Sc 3d": 0.58, "Fe 3d": 0.47, "Al 3p": 0.16}}, "structure": {"cell": {"a": 4.955, "b": 8.586, "c": 8.594}, "sites": [["Sc", "2a", 0, 0, 0], ["Fe", "2b", 0, 0.5, 0.2696], ["Fe", "8e", 0.2494, 0.2504, 0.7548], ["Al", "2a", 0, 0, 0.3421], ["Al", "2a", 0, 0, 0.6692], ["Al", "2b", 0, 0.5, 0.7294], ["Al", "4d", 0, 0.2954, 0.4994], ["Al", "4d", 0, 0.3395, 0.01]], "relaxed_in": "r²SCAN", "starting_structure": "a calculated one from the Alexandria database"}, "ground_state": {"method": "r²SCAN", "program": "our DFT code", "energy_above_hull_meV_per_atom": 0, "magnetic_order": "ferromagnetic"}, "notes_on_the_results": {"notes": ["Within 1.5 eV of the Fermi level the density of states, per eV and atom and averaged over about 0.1 eV, is highest (0.99) at the lower end of that range. Within 1.5 eV of the Fermi level it is lowest (0.35) at the Fermi level."]}, "run_times": {"this_property": ["Our DFT code, r²SCAN single point with density of states (13 atoms, 8×8×8 k-mesh, 15×15×15 k-mesh for the density of states, spin-polarised): 2.9 min on 16 vCPUs (AMD EPYC)."]}}